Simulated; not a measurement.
{"formula": "Ba2PdZn4Si3", "space_group": "P-4m2", "property": "band gap", "method": {"name": "HSE06, without phonons or spin–orbit coupling", "program": "dft", "known_error": "In our tests HSE06 closed several narrow gaps, of up to 0.3 eV, and an optical one of 0.75 eV. A zero can also be false where the real crystal has a lower symmetry."}, "values": {"band_gap_eV": 0.0}, "structure": {"cell": {"a": 4.446, "c": 10.377}, "sites": [["Ba", "2g", 0, 0.5, 0.2498], ["Pd", "1a", 0, 0, 0], ["Zn", "1c", 0.5, 0.5, 0.5], ["Zn", "1d", 0, 0, 0.5], ["Zn", "2g", 0, 0.5, 0.8776], ["Si", "1b", 0.5, 0.5, 0], ["Si", "2g", 0, 0.5, 0.6295]], "relaxed_in": "r²SCAN", "starting_structure": "a calculated one from the Alexandria database"}, "ground_state": {"method": "r²SCAN", "program": "dft", "energy_above_hull_meV_per_atom": 76, "band_gap_eV": 0.0, "magnetic_order": "none"}, "run_times": {"this_property": ["HSE06 single point with band energies (10 atoms, 72 k-points, bands at 6 k-points): 20 s on 16 vCPUs (AMD EPYC)."]}}